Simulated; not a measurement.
{"step": "CH3CH2CH* → CH3CH2C* + H*", "face": "Ni₂Al₃(10-11)", "about": "Part of a network of reactions for the thermal atomic layer deposition of Ni2Al3 on itself. The slab was cut from the crystal at rev-vdW-DF2's lattice (a = 4.023, c = 4.895 Å), and is 8.5 Å thick, with its lowest 56% of atoms held and Al outermost. In rev-vdW-DF2 it had the lowest surface energy of 27 endings of 9 low-index faces that aren't polar, each in its smallest cell, at chemical potentials midway between those of the film's equilibria with its two neighbouring solids. In rev-vdW-DF2's tests of this slab with Cl, CO and an adatom, a finer k-mesh than the energies' moved an energy of adsorption by up to 0.01 eV (0.9%), a wider cell (where the site was the same) by 0.01 eV (0.9%), and more held layers by 0.04 eV (2.9%), where the percentages are of those energies' mean size.", "method": "Plane-wave PAW DFT in our DFT code. rev-vdW-DF2 made the structures and vibrations, from starts that learned potentials proposed, and r²SCAN+rVV10, optB88-vdW and RPBE are single points on those structures. optB88-vdW is close kin to rev-vdW-DF2, so their agreement shows little, and RPBE has no dispersion, so it binds large fragments too weakly. A star marks what is adsorbed. Each fragment is alone in its cell on a clean face, where a film that grows is crowded and rough. Energies are electronic, with no zero-point energy unless they say so. The slab is Al60Ni30, with its lowest 50 atoms held, in a cell of 1.21 nm² by 27.5 Å, with a dipole correction. Its k-mesh is 2×2 shifted for structures and 3×3 for energies, which are extrapolated from a Gaussian smearing of 0.2 eV. Each energy had a search for lower electronic states. rev-vdW-DF2's also tested for a magnet, and the other methods have spin only where it found one. Wavenumbers are with the slab held still, so by the reduced mass the stretch of a bond to one of its atoms is too low, by up to about half where that atom is much the lighter. Reactants and products are each at their lowest found, and apart, from runs that aren't among those timed here. Atoms count as bonded within 1.22 times the sum of their covalent radii plus 0.1 Å, and hollows of different stacking aren't told apart.", "search": "The learned potential PET-MAD began 18 scans and 40 guesses with the bonds half made, and refined the lowest, which it also tried at 24 other places. Another learned potential climbed from 32 copies of the lowest tops. DFT tried 4 of the lowest paths, and a lower one may exist. Moves between sites and conformers are taken to be faster than the step. One calculator jumped between all these structures, which is the likely cause of any warning on its trajectory's energy.", "known_errors": ["Against 15 barriers of small molecules on Ru, Rh, Ir and NiAl, derived from measurements (three are those of functionals that match molecular beams, one of them RPBE), the mean absolute error was 0.41 eV (46% of the mean size) in rev-vdW-DF2, 0.50 (55%) in r²SCAN+rVV10, 0.35 (39%) in optB88-vdW and 0.16 (18%) in RPBE. On average rev-vdW-DF2 put the 7 from the gas 0.56 eV (77%) too low, the 5 splittings on the surface 0.29 eV (31%) too low and the 3 recombinations 0.28 eV (22%) too high. In rev-vdW-DF2, 29 differences between them of over 0.2 eV (0.87 on average) were 58% off, and 86% had the right sign. So rev-vdW-DF2 missed our pass mark (0.2 eV and 25%, with differences under 50% off and 85% right in sign). RPBE met it. Trends between faces are barely tested. No measured case had a halogen, a precursor or a large ligand, or was on Mo or a silicide.", "A random 162 steps were searched again on PET-MAD alone, about three times as hard and from another seed. In rev-vdW-DF2 its top was over 0.1 eV lower (about 14% of a typical barrier) in 24, and that much higher in 11. Only 10 of the lower ones were converged saddles that lead to the products, and those were at most 0.5 eV lower.", "As a test of the program alone, VASP made r²SCAN+rVV10 single points on the same structures for 1099 steps of smaller fragments without spin. Its barriers differed from our DFT code's by a mean 0.004 eV (0.6% of their mean size), and by at most 0.03."], "outcome": "The top is a saddle that was converged on DFT's forces, with a negative curvature along its mode. DFT relaxations from its two sides gave the structures before and after it. Those could stop at 0.05 eV/Å, so either may be a shelf and no true minimum.", "top_above_the_reactants_eV": {"rev-vdW-DF2": 1.33, "r²SCAN+rVV10": 1.28, "optB88-vdW": 1.37, "RPBE": 1.54, "range": "0.26 eV, 19% of their mean size (0.09 eV without RPBE)"}, "reaction_energy_eV": {"rev-vdW-DF2": -0.4, "r²SCAN+rVV10": -0.58, "optB88-vdW": -0.43, "RPBE": -0.22, "range": "0.36 eV, 88% of their mean size (0.18 eV without RPBE)", "signs": "agree"}, "rates": {"about": "By transition-state theory, at kT/h over the highest in free energy of the top and the two sides, with no tunnelling, diffusion or count of equivalent paths. Where two fragments meet, a constant is per site, and is to be multiplied by both coverages. The adsorbate's atoms vibrate harmonically on a rigid slab, with imaginary modes and those under 50 cm⁻¹ raised to that, which understates the entropy of what is loosely bound.", "°C": [200, 300, 400], "forward": {"rev-vdW-DF2_zero_point_change_to_the_top_eV": -0.15, "rev-vdW-DF2_prefactor_over_the_top_at_300_°C_per_s": "1.2e+13", "log10_rate_constant_per_s": {"rev-vdW-DF2": [0.5, 2.7, 4.3], "r²SCAN+rVV10": [1.0, 3.2, 4.7], "optB88-vdW": [0.0, 2.4, 4.0], "RPBE": [-1.8, 0.8, 2.7], "range": [2.8, 2.4, 2.0], "range_without_RPBE": [1.0, 0.8, 0.7]}}, "backward": {"rev-vdW-DF2_zero_point_change_to_the_top_eV": -0.03, "rev-vdW-DF2_prefactor_over_the_top_at_300_°C_per_s": "8.0e+12", "log10_rate_constant_per_s": {"rev-vdW-DF2": [-5.3, -2.1, 0.2], "r²SCAN+rVV10": [-6.7, -3.2, -0.8], "optB88-vdW": [-6.0, -2.7, -0.3], "RPBE": [-5.7, -2.4, -0.1], "range": [1.4, 1.1, 1.0], "range_without_RPBE": [1.4, 1.1, 1.0]}}}, "in_rev-vdW-DF2": {"apart": {"CH3CH2CH*": "C to 2 Al", "CH3CH2C*": "C to 4 Al", "H*": "H to 1 Al"}, "along_the_path": {"before": {"eV_against_the_top_on_the_structures_mesh": -0.58, "parting_C1–H2_Å": 1.14, "bonded": "C to 3 Al; H to 1 Al"}, "top": {"eV_against_the_top_on_the_structures_mesh": 0.0, "parting_C1–H2_Å": 1.61, "bonded": "C to 4 Al; H to 1 Al"}, "after": {"eV_against_the_top_on_the_structures_mesh": -1.32, "parting_C1–H2_Å": 3.19, "bonded": "C to 4 Al; H to 2 Al"}}, "at_the_top": {"bonds_to_the_slab_Å": {"C1–Al(s)": [2.06, 2.08, 2.24, 2.44], "H2–Al(s)": [1.67]}, "own_bonds_Å": {"C1–C3": 1.55, "C3–H4": 1.11, "C3–H5": 1.1, "C3–C6": 1.53, "C6–H7": 1.1, "C6–H8": 1.1, "C6–H9": 1.1}, "bader_charge_e": -2.11, "bader_charges_e": {"C1": -1.71, "H2": -0.41, "C3": 0.06, "H4": -0.03, "H5": -0.01, "C6": 0.02, "H7": -0.0, "H8": -0.03, "H9": -0.01}, "work_function_eV": {"clean": 3.87, "with_it": 3.71}, "largest_move_of_a_slab_atom_Å": 0.14, "wavenumbers_cm-1": "1044i 54 73 154 221 244 314 401 515 600 754 868 1008 1045 1050 1242 1280 1348 1418 1435 1441 1672 2887 2904 2914 2974 3000", "structure_Å": "C1 0.00 0.00 1.07; H2 1.25 -0.85 1.63; C3 -0.35 0.27 2.56; H4 -1.08 1.09 2.62; H5 0.54 0.62 3.10; C6 -0.93 -0.96 3.27; H7 -1.15 -0.74 4.33; H8 -1.87 -1.28 2.79; H9 -0.22 -1.80 3.24; Al(s) 1.71 -1.01 0.03; Al(s) -1.87 1.11 -0.03; Al(s) 0.82 1.56 -0.03; Al(s) -0.99 -1.44 -0.02"}}, "run_times": ["a search for a fragment's poses with the learned potential PET-MAD (99 atoms): 456 s on 16 vCPUs (Intel Xeon).", "a search for a step's saddles with the learned potential PET-MAD (99 atoms): 842 s on 16 vCPUs (Intel Xeon).", "rev-vdW-DF2 search for a saddle and its ends in our DFT code, with the learned potential PET-MAD choosing the steps, 2 runs (99 atoms): 785 to 1,324 s each on 16 vCPUs (AMD EPYC, Intel Xeon).", "rev-vdW-DF2 relaxation of a slab in our DFT code (90 atoms): 31 s on 16 vCPUs (AMD EPYC).", "rev-vdW-DF2 single point on a slab in our DFT code, with a search for lower electronic states, 3 runs (90 to 99 atoms): 22 to 587 s each on 16 vCPUs (AMD EPYC, Intel Xeon).", "r²SCAN+rVV10 single point on a slab in our DFT code, with a search for lower electronic states, 2 runs (90 to 99 atoms): 209 to 236 s each on 16 vCPUs (AMD EPYC, Intel Xeon).", "optB88-vdW single point on a slab in our DFT code, with a search for lower electronic states, 2 runs (90 to 99 atoms): 95 to 123 s each on 16 vCPUs (Intel Xeon).", "RPBE single point on a slab in our DFT code, with a search for lower electronic states, 2 runs (90 to 99 atoms): 148 to 205 s each on 16 vCPUs (Intel Xeon).", "searches for saddles and their ends with a learned potential, and not DFT (99 atoms): 7 s on one shared H100.", "rev-vdW-DF2 force constants of an adsorbate by finite differences in our DFT code, 2 runs (99 atoms): 491 to 524 s each on 16 vCPUs (AMD EPYC, Intel Xeon)."]}